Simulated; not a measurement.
{"formula": "Hf3ZrBi4", "space_group": "Pmmn", "property": "plasma frequency and Fermi velocity", "method": {"name": "r²SCAN+rVV10", "program": "The DFT code and BoltzTraP2 26.3.1", "known_error": "In our tests on 28 metals, its plasma frequencies missed the measured ones by 13% in the median and were mostly too high, most of all in the magnets Fe and FeSn, at 1.7 and 2.6 times the measured."}, "notes": ["BoltzTraP2 interpolated the bands from 1558 irreducible k-points. The sums over the Fermi surface are at 300 K, without spin–orbit coupling. The plasma frequency is Drude's, unscreened. All electrons are taken to have one mean free path λ, which isn't calculated. Correlations that make electrons heavier are left out."], "structure": {"origin_choice": 2, "cell": {"a": 5.432, "b": 10.864, "c": 6.956}, "sites": [["Hf", "2a", 0.25, 0.25, 0.1261], ["Hf", "4e", 0.25, 0.5002, 0.8715], ["Zr", "2b", 0.25, 0.75, 0.1343], ["Bi", "2a", 0.25, 0.25, 0.6854], ["Bi", "2b", 0.25, 0.75, 0.688], ["Bi", "4e", 0.25, 0.0018, 0.3129]], "relaxed_in": "r²SCAN+rVV10", "starting_structure": "a calculated one from the Alexandria database"}, "values": {"plasma_frequency_eV": 4.29, "rms_fermi_velocity_1e5_m_per_s": 5.65, "resistivity_times_mean_free_path_1e-16_ohm_m2": 16.1, "lowest_plasma_frequency_eV": 3.61, "highest_plasma_frequency_eV": 4.59, "resistivity_times_mean_free_path_along_best_axis_1e-16_ohm_m2": 14.3, "resistivity_times_mean_free_path_along_worst_axis_1e-16_ohm_m2": 20.5}, "ground_state": {"method": "r²SCAN+rVV10", "program": "dft", "energy_above_hull_meV_per_atom": 50, "magnetic_order": "none"}, "notes_on_the_results": {"notes": ["The plasma frequency is 4.59 eV along b, 4.58 along a and 3.61 along c, with a root mean square of 4.29. On their own k-mesh, these sums have 0.57 states per eV and atom at the Fermi level.", "The resistivity times λ is 14.3 × 10⁻¹⁶ Ω m² along a, 14.7 along b and 20.5 along c, with a harmonic mean of 16.1."]}, "run_times": {"this_property": ["r²SCAN+rVV10 single point with band energies, 10 runs (16 atoms, 108 k-points): from 22 s (bands at 42 k-points) to 2.8 min (bands at 779 k-points) on 16 vCPUs (Intel Xeon), summing to 17 min.", "BoltzTraP2, band interpolation and Boltzmann transport, 5 runs (16 atoms, 10 bands): from 4 s (99 irreducible k-points) to 16 s (1,558 irreducible k-points) on 4 vCPUs (AMD EPYC), summing to 40 s.", "Together these used 4.6 vCPU-hours."]}}